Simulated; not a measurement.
{"formula": "Y2Zn3Sn", "space_group": "Fmmm", "property": "Bader charges", "method": {"name": "r²SCAN, with Bader's analysis of the density", "program": "our DFT code", "known_error": "In our tests on over 100 crystals, our DFT code's and VASP's mean charges of an element differed by 0.01 e in the median, and by about 0.3 e at most, in perchlorates, where our DFT code's match a calculation with all the electrons."}, "notes": ["Sites are numbered by element in the order of the structure's list, and are given only where an element's atoms differ by 0.05 e or more.", "A Bader charge is not an oxidation state: in a salt it's usually smaller, and in an alloy it also counts how the atoms share the space.", "Our own script averages the atoms' charges, and gives any maximum of the density on a bond between two like atoms of a non-metal or metalloid to those atoms.", "Electrons between the atoms, as in an electride, count as an atom's unless the density has a maximum there.", "The values leave out spin–orbit coupling."], "caution": "The crystal's structure or ground state is in some doubt; see the notes after the results.", "structure": {"cell": {"a": 7.339, "b": 8.976, "c": 15.526}, "sites": [["Y", "8f", 0.25, 0.25, 0.25], ["Y", "8g", 0.2444, 0, 0], ["Zn", "8i", 0, 0, 0.1608], ["Zn", "16m", 0, 0.2426, 0.0798], ["Sn", "8i", 0, 0, 0.3342]], "relaxed_in": "r²SCAN", "starting_structure": "a calculated one from the Alexandria database"}, "values": {"mean_charges_e": {"Y": 1.59, "Zn": -0.64, "Sn": -1.26}, "charges_of_unlike_sites_e": {"Zn1": -0.58, "Zn2": -0.67}, "mean_basin_volumes_Å3": {"Y": 16.9, "Zn": 21.0, "Sn": 31.1}}, "ground_state": {"method": "r²SCAN", "program": "our DFT code", "energy_above_hull_meV_per_atom": 21, "magnetic_order": "ferromagnetic", "kind_of_order_is_decided_in_this_method": false}, "notes_on_the_results": {"notes": ["The remaining notes are on the crystal's structure and ground state.", "DFT often gives a metal weak moments that the real one lacks, so this one's may not be real."]}, "run_times": {"this_property": ["Our DFT code, r²SCAN single point with Bader charges (12 atoms, 400 k-points, spin-polarised): 44 s on 16 vCPUs (AMD EPYC)."]}}